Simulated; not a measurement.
{"formula": "La4Bi2O9", "space_group": "P1", "property": "surface energy and band edges", "of": {"face": "(1 -1 1)", "terminations": ["O, with La at 0.08 Å beneath it as cut", "O, with O at 0.12 Å and LaBi at 0.48 Å beneath it as cut"]}, "method": {"name": "r²SCAN on a slab", "program": "dft"}, "notes": ["The cut breaks 8.1 La–O (2.28 to 2.69 Å) and 1.4 Bi–O (2.38 Å) bonds per nm², for the two new faces together.", "The slab's two sides differ, so its energy and stress are their means, and any pair of numbers is in the order of the terminations.", "The slab is bare and stoichiometric. A learned potential (PET-OMat) chose its cut.", "The values leave out spin–orbit coupling.", "The remaining notes are on the crystal's structure and ground state.", "With spin–orbit coupling a gap in r²SCAN is usually too narrow, so it needn't be nearer the real one than the gap without."], "caution": "Some of these results are doubtful; see the notes after them.", "values": {"mean_surface_energy_J_per_m2": null, "ionisation_energy_eV": null, "electron_affinity_eV": null}, "structure": {"cell": {"a": 5.815, "b": 5.842, "c": 9.325, "alpha": 108.78, "beta": 93.94, "gamma": 92.45}, "sites": [["La", "1a", 0, 0, 0], ["La", "1a", 0.0092, 0.3597, 0.723], ["La", "1a", 0.0465, 0.6783, 0.3611], ["La", "1a", 0.5638, 0.4941, 0.0176], ["Bi", "1a", 0.4609, 0.8434, 0.7441], ["Bi", "1a", 0.6219, 0.0811, 0.3179], ["O", "1a", 0.1668, 0.598, 0.5796], ["O", "1a", 0.2702, 0.1703, 0.8591], ["O", "1a", 0.2928, 0.7077, 0.9003], ["O", "1a", 0.3832, 0.7468, 0.2599], ["O", "1a", 0.7608, 0.6578, 0.844], ["O", "1a", 0.7666, 0.1747, 0.8648], ["O", "1a", 0.8241, 0.8332, 0.1748], ["O", "1a", 0.837, 0.3302, 0.2028], ["O", "1a", 0.8519, 0.0498, 0.4926]], "relaxed_in": "r²SCAN", "starting_structure": "a calculated one from the Materials Project", "slab": {"atoms": 75, "thickness_A": 20.2, "surface_cell": {"a": 8.06, "b": 9.27, "gamma": 81.2}}}, "ground_state": {"method": "r²SCAN", "program": "dft", "energy_above_hull_meV_per_atom": 96, "magnetic_order": "none"}, "notes_on_the_results": {"notes": ["As cut, the slab has an electric field inside, from a polar cut or from charge that passes between its sides, and it wasn't relaxed. Another termination of this face needn't have one. Such a field tilts a slab's levels, and makes its energy depend on its thickness. So its figures are unreliable, and none is given as a value.", "The remaining notes are on the crystal's structure and ground state.", "The crystal's relaxation moved far from the starting structure.", "Without spin–orbit coupling, a wide gap in r²SCAN of an oxide of Bi is typically within about 10% of the measured edge of absorption."], "on_the_method": {"known_error": "None applies, since it gives no value."}}, "run_times": {"this_property": ["The learned potential PET-OMat, first guess at the structure, which DFT may not use (15 atoms): 17 s on 4 vCPUs (Intel Xeon).", "The learned potential PET-OMat, screening and relaxations of candidate slabs, 5 runs (at most 128 atoms): from 1.8 min (1 face) to 8.7 min (16 faces) on 16 vCPUs, summing to 16 min.", "r²SCAN single point, 20 runs: from 17 s (30 atoms, 32 k-points) to 7.9 min (90 atoms, 35 k-points, cell with vacuum) on 16 vCPUs (Intel Xeon), summing to 51 min.", "r²SCAN single point, 6 runs: from 21 s (15 atoms, 48 k-points) to 72 s (30 atoms, 6 k-points, cell with vacuum) on 4 vCPUs (Intel Xeon), summing to 3.6 min.", "r²SCAN single point (180 atoms, 20 k-points, cell with vacuum): 8.0 min on 32 vCPUs (AMD EPYC).", "r²SCAN relaxation in a fixed cell, 2 runs (6 k-points, cell with vacuum): 33 s (30 atoms, 9 steps) and 51 s (45 atoms, 10 steps) on 16 vCPUs (Intel Xeon).", "r²SCAN single point with band energies (45 atoms, 12 k-points, bands at 22 k-points, cell with vacuum): 99 s on 16 vCPUs (Intel Xeon).", "r²SCAN single point with band energies, 2 runs (15 atoms, bands at 1 k-point): 15 s (24 k-points) and 26 s (36 k-points) on 4 vCPUs (Intel Xeon).", "HSE06 single point with band energies (15 atoms, 36 k-points, bands at 3 k-points): 42 s on 16 vCPUs (AMD EPYC).", "HSE06 single point (30 atoms, 6 k-points, cell with vacuum): 77 s on 16 vCPUs (Intel Xeon).", "Together these used 24 vCPU-hours.", "These runs were for 7 cuts of its faces together."]}}